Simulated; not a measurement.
{"formula": "NaMo2O2(PO4)(P2O7)", "space_group": "P2_1/c", "property": "orbital make-up of the electronic states", "method": {"name": "r²SCAN+U (U = 2.7 eV on Mo), with Löwdin's projections of the states", "program": "our DFT code", "known_error": "In our tests on eleven compounds of Cr to Ni, VASP's U, which acts on other orbitals than our DFT code's, gave the d states 1 to 9 points more of the valence edge, in one made the lowest empty state another band's, and moved the d states' centre up by up to 0.4 eV and the anion's p down by up to 0.6 in the five where those were compared, while another choice of orbitals often changes a share by 10 to 60% of itself."}, "notes": ["Our DFT code projects the states on free atoms' orbitals, made orthogonal by Löwdin's method, and our own script averages over energy, so counts and shares are approximate.", "A shell's centre is the mean energy of the middle 80% of its filled states, over all its element's atoms, and its marks are the means around their 10% and 90% points. Its count includes its share of the bonds, so a formally empty shell has one too.", "What a shell has below the lowest energy that is counted, as in the 2s bands of N, O and F, is left out, so its count can be short.", "Energies are from the valence-band top, and states are counted down to −12 eV. A shell may have gaps between its marks, so its centre is a mean and needn't be a level. Weight in a distant band can pull a mark far out, and the centre too.", "The U lowers the filled states of the shell that it acts on and raises the empty ones, so these figures depend on its size.", "The shares of the highest filled and the lowest empty state are means over any states that are degenerate with them. Those within 0.3 eV can differ, since a flatter band nearby can outweigh that state.", "The rest of the states lies in shells that aren't named, such as most elements' outer s, or in no orbital, as between the atoms. Most metals' empty p shells aren't projected on, so their neighbours' counts and shares take in part of that weight.", "The remaining notes are on the crystal's structure and ground state.", "The gap in r²SCAN+U may be too narrow, but a U on Mo or W can also open a gap in a crystal that is really a metal.", "r²SCAN+U can choose the wrong magnetic order, or give one to a crystal that really has none.", "A U can give moments to a compound with one d electron that really has none, as it does the metal SrVO₃, and VO₂, whose ions really pair."], "caution": "The crystal's structure or ground state is in some doubt; see the notes after the results.", "values": {"filled_shells": {"Mo 4d": {"electrons_per_atom": 3.5, "centre_eV": -4.74, "lower_mark_eV": -7.8, "upper_mark_eV": -0.8}, "P 3p": {"electrons_per_atom": 1.1, "centre_eV": -6.47, "lower_mark_eV": -9.0, "upper_mark_eV": -3.4}, "O 2p": {"electrons_per_atom": 4.9, "centre_eV": -4.13, "lower_mark_eV": -7.7, "upper_mark_eV": -1.9}}, "shares_within_0.3_eV_of_the_valence_band_top_percent": {"O 2p": 49, "Mo 4d": 47, "P 3p": 2, "the rest": 3}, "shares_within_0.3_eV_of_the_conduction_band_bottom_percent": {"Mo 4d": 60, "O 2p": 33, "P 3p": 2, "the rest": 6}, "shares_of_the_highest_filled_state_percent": {"O 2p": 52, "Mo 4d": 45, "P 3p": 1, "the rest": 3}, "shares_of_the_lowest_empty_state_percent": {"Mo 4d": 59, "O 2p": 32, "P 3p": 3, "the rest": 6}}, "structure": {"cell": {"a": 6.389, "b": 22.419, "c": 8.621, "beta": 126.12}, "sites": [["Na", "4e", 0.0281, 0.1332, 0.207], ["Mo", "4e", 0.252, 0.7082, 0.0375], ["Mo", "4e", 0.4447, 0.0641, 0.7195], ["P", "4e", 0.0208, 0.099, 0.8008], ["P", "4e", 0.3605, 0.2035, 0.5878], ["P", "4e", 0.4677, 0.5823, 0.3455], ["O", "4e", 0.0553, 0.6602, 0.7897], ["O", "4e", 0.0644, 0.2068, 0.4573], ["O", "4e", 0.1319, 0.0581, 0.7256], ["O", "4e", 0.1891, 0.5667, 0.7014], ["O", "4e", 0.1805, 0.7236, 0.4418], ["O", "4e", 0.2439, 0.1113, 0.0238], ["O", "4e", 0.2745, 0.0633, 0.48], ["O", "4e", 0.3107, 0.6243, 0.1789], ["O", "4e", 0.3684, 0.5772, 0.4669], ["O", "4e", 0.4269, 0.1884, 0.4456], ["O", "4e", 0.4532, 0.1539, 0.7379], ["O", "4e", 0.4921, 0.0228, 0.2181], ["O", "4e", 0.4914, 0.238, 0.1889]], "relaxed_in": "r²SCAN+U (U = 2.7 eV on Mo)", "starting_structure": "a measured one from the Crystallography Open Database"}, "ground_state": {"method": "r²SCAN+U", "program": "our DFT code", "energy_above_hull_meV_per_atom": 0, "magnetic_order": "ferrimagnetic"}, "notes_on_the_results": {"notes": ["The remaining notes are on the crystal's structure and ground state.", "Its opposed Mo moments are equal, as in an antiferromagnet, and it counts as ferrimagnetic only because no symmetry relates their sites.", "The electrons with a U may settle in several states, and this is the lowest that a search found in this cell."]}, "run_times": {"this_property": ["Our DFT code, r²SCAN+U single point with density of states (76 atoms, 48 k-points, 216-point k-mesh for the density of states, spin-polarised): 21 min on 16 vCPUs (Intel Xeon)."]}}